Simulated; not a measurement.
{"formula": "Y7Pd2Pt2", "space_group": "Imm2", "property": "orbital make-up of the electronic states", "method": {"name": "r²SCAN, with Löwdin's projections of the states", "program": "our DFT code", "known_error": "In our tests on 61 crystals, our DFT code and VASP agreed within 0.05 eV on a centre and 1 point on a share nine times in ten, but another choice of orbitals often changes a share by 10 to 60% of itself, and typically moves a centre by 0.1 eV, or by 0.3 for an early metal's d and 0.7 for a metal's p."}, "notes": ["Our DFT code projects the states on free atoms' orbitals, made orthogonal by Löwdin's method, and our own script averages over energy, so counts and shares are approximate.", "A shell's centre is the mean energy of the middle 80% of its filled states, over all its element's atoms, and its marks are the means around their 10% and 90% points. Its count includes its share of the bonds, so a formally empty shell has one too.", "Energies are from the Fermi level, and states are counted down to −12 eV, or −17 for Y 4d. A shell may have gaps between its marks, so its centre is a mean and needn't be a level. Weight in a distant band can pull a mark far out, and the centre too.", "Densities of states are of both spins, and are converged to about 5%, except beside narrow peaks and in dips. Those at the Fermi level are averaged over about 0.1 eV, so beside a steep edge they take in its tail.", "The rest of the states lies in shells that aren't named, such as most elements' outer s, or in no orbital, as between the atoms. Most metals' empty p shells aren't projected on, so their neighbours' counts and shares take in part of that weight.", "The d shell of Y is wide enough to take in part of the neighbours' states, so its weight in the filled states and at the Fermi level can be too high.", "These states are calculated without spin–orbit coupling, which would split Pt 5d."], "caution": "The crystal's structure or ground state is in some doubt; see the notes after the results.", "values": {"filled_shells": {"Y 4d": {"electrons_per_atom": 2.0, "centre_eV": -1.99, "lower_mark_eV": -4.1, "upper_mark_eV": -0.2}, "Pd 4d": {"electrons_per_atom": 9.3, "centre_eV": -3.52, "lower_mark_eV": -4.0, "upper_mark_eV": -3.0}, "Pt 5d": {"electrons_per_atom": 9.0, "centre_eV": -3.7, "lower_mark_eV": -4.2, "upper_mark_eV": -3.0}}, "states_at_the_fermi_level_per_eV_per_atom": 0.92, "mean_states_per_eV_per_atom_in_ranges_from_the_fermi_level": {"−1.5 to 0 eV": 0.59, "−0.3 to 0 eV": 0.8, "0 to 0.3 eV": 1.01, "0 to 1.5 eV": 0.96}, "shares_at_the_fermi_level_percent": {"Y 4d": 74, "Pt 5d": 4, "Pd 4d": 3, "the rest": 20}, "states_at_the_fermi_level_per_eV_per_atom_of_its_element": {"Y 4d": 1.06, "Pd 4d": 0.13, "Pt 5d": 0.19}}, "structure": {"cell": {"a": 3.814, "b": 15.47, "c": 9.553}, "sites": [["Y", "2a", 0, 0, 0], ["Y", "4d", 0, 0.1149, 0.3807], ["Y", "4d", 0, 0.3056, 0.5884], ["Y", "4d", 0, 0.3772, 0.2307], ["Pd", "2a", 0, 0, 0.6247], ["Pd", "2b", 0, 0.5, 0.7219], ["Pt", "4d", 0, 0.2402, 0.8801]], "relaxed_in": "r²SCAN", "starting_structure": "a calculated one from the Alexandria database"}, "ground_state": {"method": "r²SCAN", "program": "our DFT code", "energy_above_hull_meV_per_atom": 49, "magnetic_order": "antiferromagnetic", "kind_of_order_is_decided_in_this_method": false}, "notes_on_the_results": {"notes": ["Within 1.5 eV of the Fermi level the density of states, per eV and atom and averaged over about 0.1 eV, is highest (1.26) at the upper end of that range. Within 1.5 eV of the Fermi level it is lowest (0.22) at −0.95 eV.", "The remaining notes are on the crystal's structure and ground state.", "The magnetic order is undecided, since the lowest states are too close to rank with confidence. DFT often gives a metal weak moments that the real one lacks, so this one's may not be real."]}, "run_times": {"this_property": ["Our DFT code, r²SCAN single point with density of states (22 atoms, 108 k-points, 595-point k-mesh for the density of states, spin-polarised): 12 min on 16 vCPUs (AMD EPYC)."]}}